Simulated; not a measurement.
{"formula": "Rb2CuBr2Cl2", "space_group": "Cmce", "property": "refractive index and optical absorption", "method": {"name": "r²SCAN+rVV10 by independent particles, moved to HSE06's gap, without excitons, local fields, phonons or spin–orbit coupling", "program": "dft", "known_error": "We have no test on magnets, and in our tests on 54 other crystals with direct gaps over 1.2 eV, it missed the refractive index measured below the gap by 3% on average."}, "notes": ["The onsets share the error of HSE06's gap. In our tests on 44 magnetic insulators of 3d metals, HSE06 missed the measured gap, mostly an edge of absorption, by 0.7 eV on average, and was usually too wide.", "The remaining notes are on the crystal's structure and ground state.", "Without a U, the gap in r²SCAN+rVV10 of a compound with moments on an open d shell can be several times too narrow.", "r²SCAN+rVV10 can choose the wrong magnetic order, or give one to a crystal that really has none."], "caution": "Some of these results are doubtful; see the notes after them.", "structure": {"cell": {"a": 16.258, "b": 7.117, "c": 7.117}, "sites": [["Rb", "8d", 0.3657, 0, 0], ["Cu", "4a", 0, 0, 0], ["Br", "8d", 0.1555, 0, 0], ["Cl", "8f", 0, 0.2244, 0.2244]], "relaxed_in": "r²SCAN+rVV10", "starting_structure": "a measured one from the Crystallography Open Database"}, "values": {"refractive_index_at_long_wavelengths": 1.85, "electronic_permittivity": 3.43, "refractive_index_at_589_nm": 2.0, "refractive_index_at_589_nm_by_polarisation": {"along a": 1.97, "along b": 2.02, "along c": 2.02}, "birefringence_at_long_wavelengths": 0.015, "birefringence_at_589_nm": 0.047, "abbe_number": null, "onset_of_direct_absorption_at_1_per_μm_eV": 2.64, "onset_above_band_gap_eV": 0.28, "onset_of_direct_absorption_at_10_per_μm_eV": 2.84, "direct_absorption_at_589_nm_per_μm": 0, "efficiency_of_an_ideal_solar_cell_0.5_μm_thick_by_direct_absorption_percent": 9.8}, "ground_state": {"method": "r²SCAN+rVV10", "program": "dft", "energy_above_hull_meV_per_atom": 0, "magnetic_order": "antiferromagnetic", "kind_of_order_is_decided_in_this_method": false}, "notes_on_the_results": {"notes": ["Every transition is moved up by 1.56 eV, which makes the least direct gap 2.37 eV, as in HSE06. That is also its band gap, to within 0.02 eV.", "The transition across r²SCAN+rVV10's least direct gap is forbidden or nearly so: its Kane energy 2|p|²/m is under 0.01 eV. The first transition at that point whose mean Kane energy is 1 eV or more lies 2.46 eV higher.", "The polarisations' onsets lie close together: their spread, from where one reaches 1 per μm to where all do, is 0.03 eV.", "Up to 9 eV, the mean ε₂, smoothed, has 5 peaks, of which the lowest in energy and the most prominent are 4.2 at 3.0 eV, 2.1 at 3.7 eV, 1.2 at 4.6 eV and 1.2 at 5.3 eV.", "The mean index rises by 0.2629 from 656 to 486 nm, for an Abbe number of 3.8, which doesn't count, since the crystal absorbs at or near those wavelengths.", "Sunlight (AM1.5G) offers 7.9 mA/cm² above the band gap of 2.37 eV, of which a film 500 nm thick on a mirror, with no reflection at its front, absorbs 5.2. With only the radiative loss of a perfect absorber with that gap, a film's efficiency would be 9.8%. That is as uncertain as the absorption near the edge.", "The shift exceeds the gap that it corrects, so the strength of the absorption near the edge is uncertain. Where that absorption is strong, the index is uncertain too, even at long wavelengths. In a magnet one shift for all transitions is crude, and those within an ion's own shell, which colour many such crystals, are missing.", "The remaining notes are on the crystal's structure and ground state.", "The magnetic order is undecided, since the lowest states are too close to rank with confidence.", "The gap depends on the order: in r²SCAN+rVV10 and on the same k-points, another state, with a net moment of 1.0 μB per formula unit, has a gap that is 0.06 eV narrower."]}, "run_times": {"this_property": ["HSE06 single point with band energies (28 atoms, 8 k-points, bands at 6 k-points, spin-polarised): 79 s on 32 vCPUs (AMD EPYC).", "r²SCAN+rVV10 single point with independent-particle optics, 2 runs (28 atoms, 60 k-points, spin-polarised): 83 s (1 k-point for the optics, 44 empty bands) and 21 min (144 empty bands) on 16 vCPUs (AMD EPYC).", "Together these used 6.6 vCPU-hours."]}}